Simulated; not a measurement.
{"formula": "Y2HfP3", "space_group": "I4/mmm", "property": "electric field gradients and quadrupole couplings", "method": {"name": "r²SCAN", "program": "dft", "known_error": "In our tests on 74 crystals, 83 quadrupole couplings of various elements lay typically 10% from the measured ones, and within 25% four times in five, though small ones can be far off."}, "notes": ["The gradients are for atoms at rest. Vzz is the tensor's principal value of largest size. A coupling is the size of eQVzz/h, for the isotope's tabulated quadrupole moment Q (Stone, IAEA, INDC(NDS)-0833, 2021). A site's number counts its element's sites in the structure's order.", "Spin–orbit coupling is left out, which can move the gradients at and beside Hf. In our tests it moved some heavy elements' by next to nothing, and Bi's in Bi₂Se₃ by over half."], "caution": "Some of these results are doubtful; see the notes after them.", "values": {"sites": {"Y": {"Vzz_1e21_V_per_m2": 2.45, "asymmetry": 0.0}, "Hf": {"Vzz_1e21_V_per_m2": -18.2, "asymmetry": 0.0, "Vzz_axis": "along c (towards a neighbouring P)", "isotope": "177Hf", "quadrupole_coupling_size_MHz": 1482, "highest_NQR_line_MHz": 318}, "P1": {"Vzz_1e21_V_per_m2": -3.15, "asymmetry": 0.0}, "P2": {"Vzz_1e21_V_per_m2": 1.02, "asymmetry": 0.0}}}, "structure": {"cell": {"a": 3.904, "c": 16.479}, "sites": [["Y", "4e", 0, 0, 0.3331], ["Hf", "2a", 0, 0, 0], ["P", "2b", 0, 0, 0.5], ["P", "4e", 0, 0, 0.1603]], "relaxed_in": "r²SCAN", "starting_structure": "a calculated one from the Alexandria database"}, "ground_state": {"method": "r²SCAN", "program": "dft", "energy_above_hull_meV_per_atom": 55, "magnetic_order": "none"}, "notes_on_the_results": {"notes": ["At Y, P1 and P2, a coarser mesh of k-points may change the gradient by up to a quarter, or by 0.04 × 10²¹ V/m² where it is small."]}, "run_times": {"this_property": ["r²SCAN single point with electric field gradients (6 atoms, 3,087 k-points): 9 s on 16 vCPUs (AMD EPYC).", "r²SCAN single point with electric field gradients (6 atoms, 1,600 k-points): 18 s on 4 vCPUs (Intel Xeon).", "Together these used 3.6 vCPU-minutes."]}}